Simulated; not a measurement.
{"formula": "BaIn2P2", "space_group": "R-3m", "property": "relaxed structure and formation energy", "method": {"name": "r²SCAN+rVV10", "program": "dft"}, "notes": ["A learned potential took the relaxation's first steps, and DFT finished it. No distortion of lower symmetry was looked for, except any that an order of spins or orbitals brings, so the crystal may be unstable against one.", "The hull is built from a list of measured and predicted phases of these elements, in the same method. Most of those were relaxed by a learned potential and then loosely by DFT, which in a few left the potential's cell as it was.", "The formation energy is relative to bcc Ba, fcc In and black P (measured enthalpies usually start from red P or else from white P, which lies higher)."], "caution": "Some of these results are doubtful; see the notes after them.", "values": {"formation_energy_eV_per_atom": -0.764, "energy_above_hull_meV_per_atom": 7, "cohesive_energy_eV_per_atom": 3.69, "band_gap_eV": 0.47, "gap_is_direct": true, "least_direct_gap_eV": 0.47, "density_g_per_cm3": 5.13, "volume_Å3_per_atom": 27.75, "magnetic_order": "none", "dimensions_of_bonding": 3, "is_polar": false, "nearest_neighbours_Å": {"In–P": 2.65, "Ba–P": 3.2}, "neighbours": {"Ba": "6 P at 3.20 Å [BaP₆ octahedron, angles 82 to 98°]", "In": "3 P at 2.65 Å and 1 In at 2.77 Å [InP₃, with angles of 104°]", "P": "3 In at 2.65 Å and 3 Ba at 3.20 Å"}, "lowest_mixture_of_other_formulas": [{"formula": "Ba2In5P5", "space_group": "Pnma", "share_of_atoms": 0.8, "formation_energy_eV_per_atom": -0.704, "structure_is_from": "the Materials Project"}, {"formula": "BaInP", "space_group": "Pnma", "share_of_atoms": 0.2, "formation_energy_eV_per_atom": -0.967, "structure_is_from": "Alexandria"}], "energy_above_that_mixture_meV_per_atom": -7}, "measured": ["Measured on BaIn2P2 (P21/m): volume 26.92 Å³/atom (90 K, diffraction)."], "structure": {"cell": {"a": 4.183, "c": 27.466}, "sites": [["Ba", "3a", 0, 0, 0], ["In", "6c", 0, 0, 0.4495], ["P", "6c", 0, 0, 0.2567]], "relaxed_in": "r²SCAN+rVV10", "before_relaxation": {"source": "a calculated one from the Alexandria database", "space_group": "R-3m", "cell": {"a": 4.238, "c": 27.72}, "sites": [["Ba", "3a", 0, 0, 0], ["In", "6c", 0, 0, 0.4492], ["P", "6c", 0, 0, 0.2569]]}}, "notes_on_the_results": {"notes": ["With a gap as narrow as this crystal's, r²SCAN+rVV10 can put the wrong valley lowest, as it does in Ge.", "Through its 6 P, Ba shares edges with 6 Ba and 6 In, and corners with 6 In. Through its 3 P, In shares edges with 3 Ba, and corners with 3 Ba and 6 In (In–P–In 104°).", "The crystal lies 7 meV per atom above another structure of this formula, a measured one (COD 2017325) in space group P2_1/m. That structure has a formation energy of −0.771 eV per atom and 27.2 Å³ per atom, and is listed with 20 atoms in its primitive cell. On its own mesh of k-points, that structure's gap is 0.9 eV in r²SCAN+rVV10 (a full calculation, which looks between those k-points, may find it up to 1 eV narrower, or closed).", "No moments survive from a start with parallel spins.", "The band gap is direct, at the zone-boundary point k = (0, 0, 1.5). Here k is in the reciprocal axes of the conventional cell.", "In r²SCAN+rVV10, a gap as narrow as this crystal's is often half the real one, or less."], "on_the_method": {"known_error": "On compounds with a large volume per atom in our tests, it missed measured formation enthalpies by 0.06 eV per atom and volumes by 1.7% on average. Its competing phases and elements may have used any of our builds. Put on one zero, their energies agreed within 0.13 meV per atom in nine of ten, but about one magnetic run in fifty ended in another state."}}, "run_times": {"relaxation_and_ground_state": ["The learned potential PET-MAD, first guess at the structure, which DFT may not use (5 atoms): 17 s on 4 vCPUs (AMD EPYC).", "r²SCAN+rVV10 single point, 2 runs (5 atoms): 5 s (100 k-points, spin-polarised) and 5 s (338 k-points) on 4 vCPUs (AMD EPYC).", "r²SCAN+rVV10 relaxation (5 atoms, 100 k-points, 5 steps): 6 s on 4 vCPUs (AMD EPYC).", "r²SCAN+rVV10 single point with band energies, 2 runs (5 atoms, 200 k-points): 3 s (bands at 3 k-points) and 6 s (bands at 104 k-points) on 4 vCPUs (AMD EPYC).", "Together these used 2.8 vCPU-minutes."]}}